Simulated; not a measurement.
{"formula": "BaZnVF7", "space_group": "P2_1/c", "property": "refractive index and optical absorption", "method": {"name": "r²SCAN+U by independent particles, moved to HSE06's gap, without excitons, local fields, phonons or spin–orbit coupling", "program": "dft", "known_error": "We have no test on magnets, and in our tests on 54 other crystals with direct gaps over 1.2 eV, it missed the refractive index measured below the gap by 3% on average."}, "notes": ["In a magnet one shift for all transitions is crude, and those within an ion's own shell, which colour many such crystals, are missing.", "The onsets share the error of HSE06's gap. In our tests on 44 magnetic insulators of 3d metals, HSE06 missed the measured gap, mostly an edge of absorption, by 0.7 eV on average, and was usually too wide.", "The remaining notes are on the crystal's structure and ground state.", "In our tests on five chlorides and bromides, the gap in r²SCAN with a U was up to 1.5 eV too narrow. We have tested no fluoride, whose gap may be several eV too narrow.", "r²SCAN+U can choose the wrong magnetic order, or give one to a crystal that really has none."], "caution": "The crystal's structure or ground state is in some doubt; see the notes after the results.", "values": {"refractive_index_at_long_wavelengths": 1.55, "electronic_permittivity": 2.4, "refractive_index_at_589_nm": 1.56, "refractive_index_at_589_nm_by_polarisation": {"along b": 1.55, "at 21° from a": 1.56, "at 24° from c": 1.57}, "birefringence_at_long_wavelengths": 0.017, "birefringence_at_589_nm": 0.018, "abbe_number": 76, "onset_of_direct_absorption_at_1_per_μm_eV": 5.59, "onset_above_band_gap_eV": 1.98, "onset_of_direct_absorption_at_10_per_μm_eV": 7.68, "direct_absorption_at_589_nm_per_μm": 0, "efficiency_of_an_ideal_solar_cell_0.5_μm_thick_by_direct_absorption_percent": 0.2}, "structure": {"cell": {"a": 5.583, "b": 9.914, "c": 9.544, "beta": 92.86}, "sites": [["Ba", "4e", 0.2398, 0.183, 0.0014], ["Zn", "4e", 0.1965, 0.6009, 0.8117], ["V", "4e", 0.3035, 0.6118, 0.1893], ["F", "4e", 0.0201, 0.7053, 0.2448], ["F", "4e", 0.1134, 0.5422, 0.6245], ["F", "4e", 0.1324, 0.0553, 0.6272], ["F", "4e", 0.2442, 0.692, 0.0026], ["F", "4e", 0.3923, 0.0566, 0.3786], ["F", "4e", 0.3876, 0.5411, 0.3667], ["F", "4e", 0.4765, 0.7194, 0.7518]], "relaxed_in": "r²SCAN+U (U = 1 eV on V)", "starting_structure": "a calculated one from the Materials Project"}, "ground_state": {"method": "r²SCAN+U", "program": "dft", "energy_above_hull_meV_per_atom": 0, "magnetic_order": "ferromagnetic", "kind_of_order_is_decided_in_this_method": false}, "notes_on_the_results": {"notes": ["Every transition is moved up by 1.80 eV, which makes the least direct gap 3.62 eV, as in HSE06. That is also its band gap, to within 0.02 eV.", "The transition across r²SCAN+U's least direct gap, at Γ, is forbidden or nearly so: its Kane energy 2|p|²/m is under 0.01 eV. No transition at that point up to 3.0 eV higher has a mean Kane energy of 1 eV.", "Direct absorption that is under 1 per μm, but can still matter in a thick piece, begins at the least direct gap of 3.62 eV.", "Some polarisation reaches 1 per μm at 5.48 eV, and each has done so by 5.59 eV. But they don't all reach it at once until 6.44 eV.", "Up to 11 eV, the mean ε₂, smoothed by 0.1 eV, has peaks of 0.26 at 6.6 eV, 0.67 at 7.8 eV and 2.4 at 10.4 eV.", "The remaining notes are on the crystal's structure and ground state.", "The magnetic order is undecided, since the lowest states are too close to rank with confidence.", "The gap depends on the order: in r²SCAN+U and on the same k-points, another state, with opposed spins and no net moment, has a gap that is 0.05 eV wider."]}, "run_times": {"this_property": ["HSE06 single point with band energies (40 atoms, 16 k-points, bands at 4 k-points, spin-polarised): 1.8 min on 32 vCPUs (AMD EPYC).", "r²SCAN+U single point with independent-particle optics (40 atoms, 84 k-points, 327 bands, k·p interpolation between the k-points, spin-polarised): 3.3 min on 16 vCPUs (AMD EPYC).", "r²SCAN+U single point with independent-particle optics (40 atoms, 84 k-points, 1 k-point for the optics, 96 empty bands, spin-polarised): 3.8 min on 16 vCPUs (AMD EPYC).", "Together these used 2.8 vCPU-hours."]}}